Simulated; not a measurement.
{"formula": "La2Nb2O5Se2", "space_group": "I4/mmm", "property": "optical response and colour of a metal", "method": {"name": "r²SCAN", "program": "dft", "known_error": "In our tests on 21 metals, its reflectance near 633 nm missed the measured one by 4 percentage points in the median, but by 19 to 28 in copper, TiN and AuAl₂, and in an earlier test by 38 in VN."}, "notes": ["The spectrum is that of independent particles, without local fields or spin–orbit coupling. The free electrons' damping isn't calculated, but taken as 0.1 eV. The transitions between bands are smeared by 0.1 eV, and their lifetimes, which would smooth peaks and dips, are left out.", "A reflectance is a flat surface's at normal incidence, and the colour is that of its mirror reflection in daylight. They and ε are means over polarisations. The film is free-standing and has that mean ε, and the sunlight is AM1.5G. The sphere is far smaller than the wavelength, and a value for a range is a mean over photon energy. The dip is the lowest clear local minimum from 390 to 750 nm, and its place is only rough.", "These are the figures of the magnetic order that is given, and can change much with that order. The plasma energy and colour can be far off if the moments are false. r²SCAN misplaces the f levels of La, so the transitions from or to them are unreliable.", "The lowest plasmon is taken as the first energy at which ε₁ rises through zero with an ε₂ under 2, or under 5 if that zero is sharp. The strongest peak of energy loss can lie far higher.", "The remaining notes are on the crystal's structure and ground state.", "Without a U, r²SCAN can turn an insulating oxide or halide with moments into a metal.", "r²SCAN can give a metal moments that are too large, or that the real one lacks, and can choose the wrong order."], "caution": "Some of these results are doubtful; see the notes after them.", "structure": {"cell": {"a": 4.095, "c": 23.597}, "sites": [["La", "4e", 0, 0, 0.3416], ["Nb", "4e", 0, 0, 0.0799], ["O", "2a", 0, 0, 0], ["O", "8g", 0, 0.5, 0.0922], ["Se", "4e", 0, 0, 0.2013]], "relaxed_in": "r²SCAN", "starting_structure": "a calculated one from the Alexandria database"}, "values": {"unscreened_plasma_energy_of_free_electrons_eV": 2.51, "least_unscreened_plasma_energy_over_polarisations_eV": 0.18, "polarisation_of_plasmon_and_onset": "across c", "lowest_plasmon_eV": 1.28, "interband_onset_eV": null, "width_of_clear_window_above_plasmon_eV": 1.73, "reflectance_percent": {"450 nm": 18, "550 nm": 13, "633 nm": 8, "650 nm": 9}, "permittivity_at_633_nm": {"ε1": 3.1, "ε2": 0.65}, "dip_in_reflectance": {"wavelength_nm": 640, "reflectance_percent": 8}, "interband_ε2": {"0.5 eV": 3.3, "0.75 eV": 2.2, "1 eV": 6.1, "1.25 eV": 8.3, "1.5 eV": 4.9, "2 eV": 0.63, "3 eV": 0.91, "5 eV": 5.9}, "colour_CIELAB": {"L*": 42, "a*": -3, "b*": -12, "C*": 12}, "sunlight_absorbed_by_an_opaque_piece_percent": 70, "daylight_through_a_10_nm_film_percent": 90, "width_of_hyperbolic_range_eV": 0.75, "absorption_of_a_small_sphere_in_water_um2_per_um3": {"400 to 700 nm": 3.3, "700 to 1350 nm": 18}, "mean_interband_ε2_from_800_to_2500_nm": 5.3}, "ground_state": {"method": "r²SCAN", "program": "dft", "energy_above_hull_meV_per_atom": 94, "magnetic_order": "ferromagnetic", "kind_of_order_is_decided_in_this_method": false}, "notes_on_the_results": {"notes": ["The free electrons' plasma energy is 2.51 eV (3.1 across c and 0.2 along c). The plasmon is given for light polarised across c, where the crystal conducts best. With the transitions between bands, the lowest plasmon lies at 1.28 eV, where that polarisation's ε₁ rises through zero and ε₂, with the free electrons' part, is 1.2. By axis, the lowest plasmons are: 1.28 eV across c and 1.88 eV along c.", "Up to 8 eV, the mean ε₂ of the transitions between bands has local peaks of 8.3 at 1.2 eV and 9.0 at 6.4 eV. For light polarised across c, the ε₂ of the transitions between bands is already over 1 at 0.3 eV, the lowest energy that is looked at, so no onset is given. But it falls under 1 higher up. Counting only energies below 5 eV, it stays there longest from 0.95 eV, and that stretch ends at 3.01 eV. It stays under 1 from the plasmon up to 3.01 eV, which is a clear window of 1.73 eV.", "At 633 nm, by axis, ε is 4.1 + 0.82i across c and 1.2 + 0.32i along c. Depending on the polarisation, it reflects 12% across c and 1% along c, a contrast of 11 points.", "Between 0.5 and 5 eV, a small sphere of it in water absorbs with its most prominent peak at 1.74 eV, where its cross-section for each volume is 45 μm² per μm³ and ε is −3.3 + 1.4i for the polarisation that absorbs most. The sphere's plasmon needs ε₁ near −3.5 and a small ε₂.", "From 0.3 eV, the lowest energy that is looked at, to 1.05 eV the crystal is hyperbolic: ε₁ is negative for one polarisation and positive for another, and in both larger in size than ε₂. The loss matters least at 0.84 eV, where ε is −8.3 + 2.9i across c and 23 + 4.6i along c. Its upper end is set by the positive ε₁, and just beyond it ε is 20 + 20i along c. The next widest such range is from 1.56 to 1.84 eV.", "Along the direction that has next to no free electrons, ε₁ is negative near 1.7 eV, just above a strong transition between bands. Local fields would move that resonance up, and its lifetime, which the smearing here gives no far tail, would weaken it. So a contrast, a colour or a hyperbolic range that rests on it is unreliable.", "The remaining notes are on the crystal's structure and ground state.", "The magnetic order is undecided, since the lowest states are too close to rank with confidence."]}, "run_times": {"this_property": ["r²SCAN single point with independent-particle optics (11 atoms, 576 k-points, 151 bands, k·p interpolation between the k-points, spin-polarised): 55 s on 16 vCPUs (AMD EPYC)."]}}